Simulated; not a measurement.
{"formula": "Ag2BiSbSe4", "space_group": "Imma", "property": "point defect", "of": {"defect": "Sn on Bi's site"}, "method": {"name": "HSE06 supercell at one k-point, with the atoms held where r²SCAN left them after a search in PBEsol, and corrected for its size", "program": "VASP 6.6.1, with our DFT code for the band gap and the permittivities, our DFT code for the step to the valence-band top, and pydefect 0.10.1 for the correction", "known_error": "Twenty donors' levels were 0.13 eV from measured ones on average, but the eight deeper than 0.1 eV were 0.3 off and the worst 1.2. Any check of this hybrid's levels against measurement, here or in the notes, used r²SCAN's step from the supercell's highest filled level to the valence-band top. None was repeated with the hybrid's own step, which is used here. That step is calculated in our DFT code, and is taken to be the same in VASP."}, "notes": ["Charges from +1 to −1 were calculated, in a supercell of 64 atoms whose images lie 11.6 Å apart. There, at one mean-value k-point, away from Γ, VASP relaxed eight defect structures with PBEsol, and then, with r²SCAN, the best at each charge that the defect held. A relaxation stops, often at its first step in the second functional, once it is predicted to gain under 4 meV more in the first or 8 meV in the second, and that gain is counted. One that runs out of steps may have up to 50 meV left. The size correction (after Kumagai and Oba) uses a static permittivity of 80 to over 200 by axis.", "Only the nearest neighbours are listed, so longer bonds may be left out.", "The remaining notes are on the crystal's structure and ground state.", "r²SCAN puts Cu's and Ag's filled d levels too high, so such a compound's gap is typically 0.6 to 1.1 eV too narrow, and can close."], "structure": {"cell": {"a": 8.181, "b": 8.224, "c": 11.604}, "sites": [["Ag", "4a", 0, 0, 0], ["Ag", "4c", 0.25, 0.25, 0.25], ["Bi", "4b", 0, 0, 0.5], ["Sb", "4d", 0.25, 0.25, 0.75], ["Se", "8h", 0, 0.0015, 0.246], ["Se", "8i", 0.2419, 0.25, 0.0007]], "relaxed_in": "r²SCAN", "starting_structure": "a calculated one from the Alexandria database"}, "values": {"host_band_gap_eV": 0.66, "stable_charges": [1, -1], "transition_levels": [{"charges": "+1/-1", "above_valence_band_eV": 0.32, "below_conduction_band_eV": 0.34}]}, "ground_state": {"method": "r²SCAN", "program": "our DFT code", "energy_above_hull_meV_per_atom": 18, "magnetic_order": "none"}, "notes_on_the_results": {"notes": ["VASP then ran HSE06 on three of the defect's structures and on the perfect cell, with the atoms held. Those are the states that were stable in r²SCAN or might become so, and the hybrid hasn't tested any other charge. The valence-band top is the perfect cell's highest level, moved by HSE06's own step from its k-point to the true top, and the gap of 0.7 eV is HSE06's by our DFT code. These values leave out spin–orbit coupling, which narrows the ground state's gap by 0.08 eV. The step from the perfect cell's highest filled level to the valence-band top is 0.39 eV, by two HSE06 runs in our DFT code on r²SCAN's structures: the perfect supercell at its one k-point, and the crystal's own cell on a k-mesh. Having only one k-point shifts that level, usually downwards through the exact exchange, and counting the step from it cancels that error.", "As the Fermi level rises through the gap, the defect's charge goes from +1 to −1. (+1/−1) lies 0.32 eV above the valence-band top and 0.34 eV below the conduction-band bottom. It takes more than one electron at once (negative U), and there the charge 0 lies 0.12 eV higher.", "Counting from the valence-band top, the study from r²SCAN's energies, in the same gap, has (+1/−1) at 0.35 eV. Not all of that study's levels are settled.", "At a charge of −1, it has 6 Se at 2.98 Å, where Bi had 6 Se at 2.95 Å. At a charge of +1, it has 6 Se at 2.79 Å, where Bi had 6 Se at 2.95 Å."]}, "run_times": {"this_property": ["Our DFT code, HSE06 single point with band energies (16 atoms, 48 k-points, bands at 9 k-points): 6.2 min on 16 vCPUs (Intel Xeon).", "Our DFT code, HSE06 single point (16 atoms, 48 k-points): 3.6 min on 16 vCPUs (Intel Xeon).", "Our DFT code, r²SCAN single point with band energies (16 atoms, 48 k-points, bands at 4 k-points): 32 s on 4 vCPUs (Intel Xeon).", "Our DFT code, r²SCAN DFPT Γ-point phonons, permittivity and Born charges with their ground state (16 atoms, 72 k-points, 7×7×7 k-mesh for the density and further k-points of its own for the field's response): 9.0 min on 16 vCPUs (Intel Xeon).", "Our DFT code, r²SCAN DFPT Γ-point phonons with their ground state (16 atoms, 6×6×6 k-mesh): 6.0 min on 16 vCPUs (Intel Xeon).", "pydefect, finite-size charge corrections, 10 runs: 2 to 3 s each on 4 vCPUs (AMD EPYC), summing to 22 s.", "Our DFT code, HSE06 single point of the perfect supercell for the step to the valence-band top (64 atoms, 1 k-point): 32 s on 16 vCPUs (Intel Xeon).", "Our DFT code, HSE06 single point with band edges for the step to the valence-band top (16 atoms, 80 k-points): 51 s on 16 vCPUs (Intel Xeon).", "Its runs, timed or not, include those on the perfect crystal, and the semilocal search for the defect's structures."]}}